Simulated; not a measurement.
{"formula": "C5H10N2O7P2", "space_group": "P-1", "property": "effective masses", "method": {"name": "r²SCAN+rVV10 without spin–orbit coupling or phonons, as the bare bands' conductivity masses, averaged over each edge's carriers at 300 K", "program": "The DFT code and BoltzTraP2 26.3.1"}, "notes": ["A carrier's mass is the harmonic mean over directions.", "The distance to the next band is the least at one k-point, among the states within 0.1 eV of the edge.", "A density-of-states mass gives the effective density of states at 300 K, and can lie under the conductivity mass where a band isn't parabolic.", "Coordinates of k are in the reciprocal axes of the conventional cell.", "The remaining notes are on the crystal's structure and ground state.", "In a crystal of molecules, the gap in r²SCAN+rVV10 was typically 35 to 45% narrower than by G₀W₀ in our tests."], "structure": {"cell": {"a": 8.105, "b": 8.303, "c": 8.529, "alpha": 115.55, "beta": 92.33, "gamma": 112.78}, "sites": [["C", "2i", 0.0983, 0.3641, 0.2197], ["C", "2i", 0.2136, 0.1347, 0.0055], ["C", "2i", 0.2273, 0.5893, 0.3254], ["C", "2i", 0.2743, 0.2052, 0.2893], ["C", "2i", 0.3061, 0.0342, 0.0207], ["H", "2i", 0.0137, 0.3251, 0.0947], ["H", "2i", 0.0083, 0.3261, 0.3024], ["H", "2i", 0.117, 0.4132, 0.8999], ["H", "2i", 0.1585, 0.1397, 0.8915], ["H", "2i", 0.2369, 0.5649, 0.5442], ["H", "2i", 0.2793, 0.2654, 0.4306], ["H", "2i", 0.3199, 0.9946, 0.5693], ["H", "2i", 0.3447, 0.9316, 0.9202], ["H", "2i", 0.4071, 0.0223, 0.2504], ["H", "2i", 0.4072, 0.4732, 0.8531], ["P", "2i", 0.0745, 0.7127, 0.357], ["P", "2i", 0.4057, 0.6679, 0.2101], ["O", "2i", 0.0112, 0.6988, 0.1732], ["O", "2i", 0.0838, 0.3887, 0.5828], ["O", "2i", 0.194, 0.9385, 0.4844], ["O", "2i", 0.3159, 0.5612, 0.0109], ["O", "2i", 0.322, 0.6471, 0.499], ["O", "2i", 0.4545, 0.4058, 0.7494], ["O", "2i", 0.5008, 0.1068, 0.7027], ["N", "2i", 0.194, 0.2393, 0.1746], ["N", "2i", 0.3426, 0.0812, 0.1975]], "relaxed_in": "r²SCAN+rVV10", "starting_structure": "a measured one from the Crystallography Open Database"}, "values": {"electron_mass_mₑ": 14, "electron_masses_by_direction_mₑ": {"at 6° from [111]": 7.8, "at 10° from [1−10]": 15, "at 18° from [11−1]": 39}, "electron_density_of_states_mass_mₑ": 10, "effective_density_of_conduction_states_at_300_K_per_cm3": 8.1e+20, "conduction_bottom_at": "zone-boundary point k = (0, 0, 0.5)", "distance_to_the_next_conduction_band_eV": 0.0, "hole_mass_mₑ": 6.7, "hole_masses_by_direction_mₑ": {"at 12° from a": 4.1, "at 9° from [01−1]": 6.8, "at 22° from the normal to the ac plane": 18}, "hole_density_of_states_mass_mₑ": 5.1, "effective_density_of_valence_states_at_300_K_per_cm3": 2.9e+20, "valence_top_at": "Γ", "distance_to_the_next_valence_band_eV": 0.07}, "ground_state": {"method": "r²SCAN+rVV10", "program": "dft", "energy_above_hull_meV_per_atom": 211, "magnetic_order": "none"}, "notes_on_the_results": {"on_the_method": {"known_error": "We have no test on crystals of molecules or on bands as narrow as its electrons' and holes', whose masses depend strongly on the functional, and whose real carriers often hop as small polarons."}}, "run_times": {"this_property": ["r²SCAN+rVV10 single point with band energies, 4 runs (52 atoms, 3×3×3 k-mesh): from 16 s (bands at 63 k-points) to 48 s (bands at 320 k-points) on 16 vCPUs, summing to 2.1 min.", "BoltzTraP2, band interpolation and Boltzmann transport (52 atoms, 6 bands, 326 irreducible k-points): 4 s on 4 vCPUs (Intel Xeon).", "Together these used 33 vCPU-minutes."]}}